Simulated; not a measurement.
{"formula": "LaRhAuGa2", "space_group": "P4/nmm", "property": "Mössbauer parameters", "of": {"nucleus": "197Au"}, "method": {"name": "r²SCAN", "program": "dft", "known_error": "Those of linear gold(I) were 11 to 38% too small, and those of square-planar gold(III) up to 1.9 mm/s off, most of all where the measured one is near zero."}, "notes": ["Spin–orbit coupling is left out, which can move the gradients at and beside Au. In our tests it moved some heavy elements' by next to nothing, and Bi's in Bi₂Se₃ by over half.", "The line was fitted to shifts from −1.47 to +2.45 mm/s, so one outside that range may be further off."], "caution": "Some of these results are doubtful; see the notes after them.", "values": {"sites": {"Au": {"isomer_shift_mm_per_s": null, "quadrupole_splitting_mm_per_s": -0.1}}}, "structure": {"origin_choice": 2, "cell": {"a": 4.434, "c": 10.139}, "sites": [["La", "2c", 0.25, 0.25, 0.2539], ["Rh", "2c", 0.25, 0.25, 0.6155], ["Au", "2a", 0.75, 0.25, 0], ["Ga", "2b", 0.75, 0.25, 0.5], ["Ga", "2c", 0.25, 0.25, 0.8571]], "relaxed_in": "r²SCAN", "starting_structure": "a calculated one from the Open Quantum Materials Database"}, "ground_state": {"method": "r²SCAN", "program": "dft", "energy_above_hull_meV_per_atom": 45, "magnetic_order": "none"}, "notes_on_the_results": {"notes": ["The parameters are for atoms at rest. Velocities are for the γ ray of 77.3 keV. The splitting has the sign of eQVzz, for the ground level's tabulated quadrupole moment Q of +547 mb (Stone, IAEA, INDC(NDS)-0833, 2021).", "At Au the isomer shift comes out as +3.62 mm/s.", "At Au, a coarser mesh of k-points changes the quadrupole splitting by 0.03 mm/s.", "So its gradient, in 10²¹ V/m², isn't given as a value: Vzz = −0.91 along c and η = 0.", "By Löwdin's projections in the DFT code, Au's d orbitals hold 9.59 electrons, and dxy + dx²−y² − (dxz + dyz)/2 − dz² is +0.03, with z along the axis of Vzz. These counts move charge from anions to cations, so they compare only between sites with like neighbours, and to about 0.03 electron. A positive imbalance makes Vzz more positive, but uneven p orbitals, which aren't counted, often outweigh it.", "The isomer shift is against a source in Pt, from the density at the nucleus by a straight line that is fitted to the measured shifts of 12 sites. It misses those by nearly a fifth of their range, so the shift isn't given as a value."]}, "run_times": {"this_property": ["r²SCAN single point with electric field gradients (10 atoms, 1,960 k-points): 2.1 min on 4 vCPUs (Intel Xeon).", "r²SCAN single point with electric field gradients on a coarser k-mesh as a check (10 atoms, 968 k-points): 1.8 min on 4 vCPUs (Intel Xeon).", "r²SCAN single point (10 atoms, 432 k-points): 31 s on 4 vCPUs (AMD EPYC).", "Together these used 18 vCPU-minutes."]}}